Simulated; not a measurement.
{"material": "amorphous SiO₂/largely crystalline HfO₂ with an oxide layer of 50% La and 50% Pr", "family": "dipole layers between amorphous silica and largely crystalline hafnia", "design": {"dopant": "Pr", "codopant": "La", "share": 50}, "added_cations_1e14_per_cm2": {"La": 3.63, "Pr": 3.63}, "method": "Learned potentials made this structure. NEP89 quenched the two films, and PET-MAD relaxed them, and then, with every mass set to 25 u, melted the middle of the stack at 5000 K, held it at 3200 K for 4.5 ps, cooled it to 1400 K in 9 ps and then to 100 K, and relaxed it. r²SCAN in our DFT code at 500 eV (PAW, Γ point, dipole correction) then relaxed it for up to 12 steps, towards 0.12 eV/Å. Atoms tagged 0 stayed where the potentials put them, and those tagged 2 moved as one body. The undoped stacks' and crystalline oxides' values were calculated beforehand in our DFT code, with the same PAW files. A threshold shift is the vacuum step of a blank, which is the same stack with a layer of HfO₂, less this stack's. The learned potential is poor for open 4f shells, so it melted La in place of Pr, and only the DFT relaxation tells the two apart. There Pr is trivalent, with its 4f electrons held in the core, so their levels are left out of the gap.", "check_against_measurements": "This method missed its check: for six elements, differences between mean shifts were 0.32 V off, where 0.25 was allowed and predicting no change gives 0.44. That supports a large change's direction, and not its size. The other quantities are unchecked. No measured shift was compared for Pr.", "limits": "There is no silicon channel, gate metal or fixed charge, and the layer was put at the interface by hand. The potentials have no explicit long-range electrostatics. PET-MAD's energies favour large dipoles more than r²SCAN's do, so it probably exaggerates differences between layers. The slab's free faces can set its gap. The melt's height is fixed by an assumed volume for each oxide, which the added thickness mostly repeats.", "note": "This is one small glass. Its step scatters from glass to glass by 0.6 to 1.2 V, depending on the layer, so only the mean of many is a prediction. A state's shares are as our DFT code divides it among the atoms, and another division would give other shares.", "caution": "Some of these results are doubtful; see the notes after them.", "zero_of_the_shifts": "The blank only adds HfO₂ to HfO₂, which should shift nothing, yet its vacuum step lies 0.26 ± 0.05 V from that of the stack with no layer, for an unknown cause. So the zero of these shifts is unsure by about that much, and those from the blank were mostly more negative than the measured ones.", "threshold_shift_of_all_cells_V": {"mean": -0.665, "standard_error": 0.074, "cells": 126, "mean_from_the_stack_with_no_layer": -0.4}, "r2SCAN": {"vacuum_step_hafnia_less_silica_eV": -0.87, "slab_gap_eV": 3.751, "highest_filled_state_shares": {"Si": 0.01, "O": 0.93, "Hf": 0.0, "La": 0.03, "Pr": 0.02}, "lowest_empty_state_shares": {"Si": 0.04, "O": 0.46, "Hf": 0.05, "La": 0.18, "Pr": 0.28}, "threshold_shift_V": -0.61, "largest_force_left_eV_per_angstrom": 0.115, "dopants": {"La": {"effective_coordination_number": 4.93, "oxygen_bond_angstrom": 2.39, "share_of_its_oxygens_on_Si": 0.56, "share_of_its_oxygens_on_Hf": 0.44}, "Pr": {"effective_coordination_number": 4.97, "oxygen_bond_angstrom": 2.374, "share_of_its_oxygens_on_Si": 0.55, "share_of_its_oxygens_on_Hf": 0.5}}, "Si_O_Si_bridges": 39, "oxygens_on_one_Si": 19, "O_O_bonds": 0}, "structure_from_the_learned_potentials": {"cell_angstrom": [10.5, 10.5, 29.0], "elements": "Si O Si O O O O O O Si O O Si O O O Si O O O Si O O O Si O O O O O Si O Si Si Si Si Si Si O O O O O Si Si O O O Si O O Si O Si Si O O Si O Si O O O O Si O O O O O Si O O Hf O O O O O O O O Hf Hf O Hf O O Hf O O O O O O O O O Hf Hf Hf Hf Hf Hf Hf O Hf O O O O O Hf Hf Hf Hf O O O Hf O O O Hf O O O Hf O O O O O Hf Hf O O O O Hf O Hf O O La Pr O La Pr Pr O O La O O La O O O O O Pr O O", "tags": "00101001100001000111111100000101000011100011011011010110011001000110111021122122111211212121211222121211122111121121221122221122221212211212122111111111111111111111", "positions_angstrom": [[4.132, 8.754, 5.784], [2.688, 8.373, 5.082], [2.83, 9.203, 10.563], [7.721, 10.191, 6.145], [0.06, 0.742, 11.587], [3.812, 10.216, 6.392], [1.936, 1.716, 5.902], [5.43, 5.531, 9.675], [0.29, 6.246, 12.286], [5.612, 3.394, 6.496], [0.353, 2.418, 7.992], [10.269, 0.332, 6.498], [8.254, 7.881, 8.32], [9.552, 2.386, 10.174], [8.756, 3.938, 7.754], [3.432, 5.638, 8.202], [9.342, 2.672, 8.586], [1.993, 2.008, 10.505], [2.693, 5.398, 12.118], [5.123, 2.941, 10.636], [1.304, 5.441, 11.259], [7.408, 4.061, 10.291], [0.661, 4.057, 10.824], [1.454, 6.344, 9.888], [0.407, 1.832, 6.454], [3.043, 1.366, 8.172], [9.001, 9.326, 8.302], [4.945, 4.82, 6.073], [0.233, 7.231, 5.404], [1.674, 9.951, 9.628], [9.237, 6.753, 5.842], [3.485, 7.907, 9.737], [8.638, 3.799, 6.128], [2.546, 6.866, 8.827], [3.883, 5.871, 6.647], [1.753, 7.31, 5.93], [1.126, 1.577, 19.406], [5.786, 1.877, 11.745], [3.842, 0.009, 10.38], [9.83, 2.774, 5.627], [2.514, 5.866, 5.752], [5.71, 3.415, 8.1], [2.505, 8.854, 12.076], [5.292, 8.326, 15.237], [7.04, 8.724, 5.926], [4.73, 1.613, 12.908], [3.944, 9.155, 14.901], [8.46, 1.379, 8.108], [5.873, 3.997, 9.618], [8.442, 7.281, 13.048], [4.424, 7.41, 6.672], [7.381, 4.3, 11.923], [5.634, 8.903, 5.122], [9.498, 6.039, 13.254], [0.519, 2.401, 11.232], [9.16, 6.843, 7.465], [8.917, 5.226, 5.414], [2.617, 0.842, 9.619], [7.873, 7.684, 9.86], [3.354, 1.25, 6.603], [6.888, 8.104, 7.448], [6.973, 2.831, 12.552], [7.098, 3.296, 5.831], [4.581, 2.198, 6.092], [8.854, 0.055, 7.258], [8.562, 9.898, 13.073], [0.886, 2.58, 12.847], [1.863, 7.658, 7.549], [6.29, 5.413, 12.316], [8.75, 4.667, 12.73], [7.954, 8.644, 13.859], [8.114, 7.74, 5.179], [9.13, 1.579, 23.864], [1.468, 8.684, 18.304], [10.454, 1.626, 20.514], [6.32, 1.577, 23.914], [9.13, 5.081, 23.861], [2.537, 6.916, 18.144], [1.39, 3.328, 22.102], [3.886, 8.578, 23.865], [8.046, 8.608, 20.256], [2.911, 4.989, 20.241], [10.151, 7.8, 15.808], [10.425, 10.326, 23.49], [8.009, 5.068, 20.26], [6.907, 4.998, 18.467], [3.881, 1.584, 23.86], [5.916, 3.413, 19.38], [7.758, 1.578, 22.391], [0.746, 0.164, 18.758], [3.922, 6.827, 21.905], [8.448, 8.622, 15.4], [9.136, 8.58, 23.864], [5.922, 8.846, 16.64], [6.608, 0.701, 11.049], [3.878, 5.081, 23.865], [6.32, 5.077, 23.915], [3.915, 3.335, 21.905], [6.874, 8.771, 18.435], [5.175, 6.828, 23.49], [4.384, 5.076, 16.358], [2.509, 5.079, 22.389], [9.422, 3.382, 19.833], [9.351, 6.849, 19.697], [3.765, 6.805, 19.71], [6.641, 3.328, 22.101], [10.427, 6.828, 23.486], [2.533, 5.347, 15.505], [0.706, 2.86, 18.531], [10.443, 5.141, 19.604], [8.016, 1.617, 20.233], [9.167, 3.327, 21.907], [3.94, 3.312, 19.523], [6.722, 1.635, 18.561], [7.757, 5.078, 22.39], [9.392, 10.301, 19.844], [9.17, 10.327, 21.906], [1.071, 5.079, 23.912], [0.009, 8.524, 19.792], [4.152, 10.136, 19.692], [1.07, 1.577, 23.918], [6.327, 8.58, 23.916], [6.644, 10.327, 22.098], [5.17, 3.328, 23.488], [6.512, 4.792, 16.513], [4.542, 1.498, 18.64], [6.646, 6.83, 22.104], [5.178, 10.326, 23.489], [1.394, 10.329, 22.102], [3.92, 10.325, 21.907], [3.194, 9.815, 17.99], [9.17, 6.83, 21.904], [8.234, 3.333, 18.171], [2.513, 8.579, 22.39], [2.506, 1.579, 22.391], [7.778, 6.877, 18.338], [2.594, 1.638, 20.145], [1.396, 6.83, 22.096], [5.166, 8.251, 19.479], [10.421, 3.327, 23.491], [2.721, 8.602, 20.254], [7.762, 8.578, 22.392], [1.077, 8.577, 23.913], [8.248, 10.329, 18.198], [2.626, 7.145, 13.846], [8.659, 10.42, 10.791], [0.712, 8.261, 14.175], [3.062, 3.172, 13.362], [5.889, 7.154, 10.984], [1.207, 4.966, 17.511], [0.854, 9.211, 16.524], [6.11, 10.408, 19.411], [0.95, 0.083, 13.622], [4.718, 3.558, 15.099], [5.006, 5.715, 18.472], [6.937, 3.104, 15.098], [9.889, 5.93, 14.828], [6.37, 1.56, 16.562], [10.412, 7.019, 17.691], [4.826, 6.767, 15.263], [3.328, 3.83, 17.699], [3.996, 0.689, 16.211], [6.314, 8.523, 13.924], [2.406, 1.388, 14.822]]}, "structure_after_r2SCAN": {"cell_angstrom": [10.5, 10.5, 29.0], "elements": "Si O Si O O O O O O Si O O Si O O O Si O O O Si O O O Si O O O O O Si O Si Si Si Si Si Si O O O O O Si Si O O O Si O O Si O Si Si O O Si O Si O O O O Si O O O O O Si O O Hf O O O O O O O O Hf Hf O Hf O O Hf O O O O O O O O O Hf Hf Hf Hf Hf Hf Hf O Hf O O O O O Hf Hf Hf Hf O O O Hf O O O Hf O O O Hf O O O O O Hf Hf O O O O Hf O Hf O O La Pr O La Pr Pr O O La O O La O O O O O Pr O O", "tags": "00101001100001000111111100000101000011100011011011010110011001000110111021122122111211212121211222121211122111121121221122221122221212211212122111111111111111111111", "positions_angstrom": [[4.132, 8.754, 5.784], [2.688, 8.373, 5.082], [2.769, 9.213, 10.491], [7.721, 10.191, 6.145], [0.046, 0.758, 11.608], [3.812, 10.216, 6.392], [1.936, 1.716, 5.902], [5.345, 5.474, 9.764], [0.228, 6.174, 12.137], [5.612, 3.394, 6.496], [0.353, 2.418, 7.992], [10.269, 0.332, 6.498], [8.254, 7.881, 8.32], [9.494, 2.328, 10.167], [8.756, 3.938, 7.754], [3.432, 5.638, 8.202], [9.342, 2.672, 8.586], [1.976, 2.01, 10.52], [2.629, 5.352, 11.886], [5.153, 2.856, 10.638], [1.221, 5.384, 11.076], [7.418, 4.046, 10.171], [0.577, 4.017, 10.616], [1.354, 6.359, 9.773], [0.407, 1.832, 6.454], [3.043, 1.366, 8.172], [9.001, 9.326, 8.302], [4.945, 4.82, 6.073], [0.233, 7.231, 5.404], [1.641, 9.978, 9.528], [9.237, 6.753, 5.842], [3.459, 7.907, 9.734], [8.638, 3.799, 6.128], [2.546, 6.866, 8.827], [3.883, 5.871, 6.647], [1.753, 7.31, 5.93], [1.094, 1.693, 18.866], [5.846, 1.705, 11.65], [3.777, 0.022, 10.397], [9.83, 2.774, 5.627], [2.514, 5.866, 5.752], [5.71, 3.415, 8.1], [2.311, 8.865, 11.959], [5.076, 8.343, 14.809], [7.04, 8.724, 5.926], [4.9, 1.509, 12.922], [3.758, 9.185, 14.43], [8.46, 1.379, 8.108], [5.832, 3.967, 9.622], [8.307, 7.08, 12.906], [4.424, 7.41, 6.672], [7.46, 4.115, 11.804], [5.634, 8.903, 5.122], [9.472, 5.926, 13.134], [0.46, 2.395, 11.209], [9.16, 6.843, 7.465], [8.917, 5.226, 5.414], [2.585, 0.858, 9.607], [7.898, 7.682, 9.864], [3.354, 1.25, 6.603], [6.888, 8.104, 7.448], [7.178, 2.583, 12.324], [7.098, 3.296, 5.831], [4.581, 2.198, 6.092], [8.854, 0.055, 7.258], [8.412, 9.713, 12.792], [0.819, 2.726, 12.781], [1.863, 7.658, 7.549], [6.33, 5.11, 12.369], [8.81, 4.505, 12.639], [7.791, 8.508, 13.597], [8.114, 7.74, 5.179], [9.118, 1.681, 23.337], [1.472, 8.794, 17.809], [10.435, 1.743, 19.99], [6.309, 1.679, 23.387], [9.119, 5.183, 23.334], [2.548, 7.013, 17.571], [1.379, 3.43, 21.575], [3.874, 8.68, 23.338], [8.028, 8.693, 19.731], [2.912, 5.123, 19.754], [9.96, 7.857, 15.53], [10.413, 10.428, 22.964], [7.994, 5.183, 19.739], [6.906, 5.144, 17.945], [3.869, 1.686, 23.333], [5.883, 3.571, 18.869], [7.746, 1.681, 21.864], [0.747, 0.258, 18.265], [3.91, 6.929, 21.378], [8.17, 8.532, 15.165], [9.125, 8.682, 23.338], [5.733, 8.98, 16.144], [6.546, 0.534, 10.836], [3.866, 5.184, 23.338], [6.308, 5.179, 23.388], [3.904, 3.437, 21.378], [6.887, 8.867, 17.872], [5.163, 6.93, 22.964], [4.352, 5.072, 15.962], [2.498, 5.181, 21.862], [9.394, 3.482, 19.303], [9.367, 6.947, 19.209], [3.751, 6.912, 19.161], [6.629, 3.43, 21.574], [10.416, 6.93, 22.959], [2.519, 5.164, 15.001], [0.617, 2.939, 17.961], [10.433, 5.21, 19.13], [8.0, 1.708, 19.709], [9.155, 3.429, 21.38], [3.914, 3.41, 19.089], [6.682, 1.78, 18.108], [7.746, 5.181, 21.864], [9.396, 10.378, 19.325], [9.158, 10.429, 21.38], [1.059, 5.181, 23.385], [0.026, 8.628, 19.331], [4.165, 10.208, 19.155], [1.059, 1.679, 23.391], [6.315, 8.682, 23.389], [6.632, 10.429, 21.572], [5.158, 3.431, 22.962], [6.497, 4.977, 16.002], [4.553, 1.616, 18.166], [6.634, 6.932, 21.577], [5.166, 10.429, 22.962], [1.382, 10.431, 21.576], [3.909, 10.427, 21.381], [3.184, 9.931, 17.465], [9.159, 6.932, 21.378], [8.187, 3.456, 17.634], [2.501, 8.682, 21.864], [2.495, 1.681, 21.864], [7.827, 6.99, 17.789], [2.55, 1.779, 19.618], [1.385, 6.932, 21.57], [5.167, 8.353, 18.955], [10.409, 3.429, 22.964], [2.709, 8.699, 19.715], [7.75, 8.681, 21.865], [1.065, 8.679, 23.387], [8.32, 10.32, 17.66], [2.411, 7.075, 13.562], [8.684, 10.408, 10.65], [0.448, 8.185, 13.878], [3.078, 3.175, 13.129], [6.049, 7.017, 11.125], [1.15, 5.026, 16.974], [0.66, 9.348, 16.084], [6.13, 10.491, 18.845], [1.005, 0.038, 13.589], [4.712, 3.429, 14.917], [5.016, 5.849, 17.959], [7.016, 3.174, 14.758], [9.892, 5.868, 14.71], [6.507, 1.54, 16.142], [10.465, 7.1, 17.322], [4.614, 6.797, 14.869], [3.24, 3.978, 17.33], [4.226, 0.742, 15.703], [6.144, 8.386, 13.497], [2.436, 1.435, 14.579]]}, "notes_on_the_results": {"known_limit": "Where our DFT code holds a lanthanide's 4f shell in the core, it uses pslibrary's PAW files with an added f projector. That projector was set by agreement with VASP, so a repeat in VASP isn't wholly independent. "}, "run_times": ["melt and quench of 2 cells with the learned potential PET-MAD, 64 runs (164 atoms): 2,612 to 6,873 s each on 4 vCPUs (AMD EPYC, Intel Xeon).", "r²SCAN relaxation in our DFT code, 126 runs (164 atoms): 172 to 1,145 s each on 16 vCPUs (AMD EPYC, Intel Xeon).", "HSE06 single point in our DFT code, 4 runs (164 atoms): 485 to 807 s each on 16 vCPUs (AMD EPYC, Intel Xeon)."]}